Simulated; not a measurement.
{"formula": "Nb5MnRu10B4", "space_group": "P4/m", "property": "relaxed structure and formation energy", "method": {"name": "r²SCAN", "program": "dft", "known_error": "On magnetic metals in our tests, it missed measured formation enthalpies by 0.08 eV per atom and volumes by 2% on average. Its competing phases and elements may have used any of our builds. Put on one zero, their energies agreed within 0.13 meV per atom in nine of ten, but about one magnetic run in fifty ended in another state."}, "notes": ["A learned potential took the relaxation's first steps, and DFT finished it. No distortion of lower symmetry was looked for, except any that an order of spins or orbitals brings, so the crystal may be unstable against one.", "The hull is built from a list of measured and predicted phases of these elements, in the same method. Most of those were relaxed by a learned potential and then loosely by DFT, which in a few left the potential's cell as it was.", "In our tests the cohesive energies of 22 transition metals missed by 0.4 eV per atom on average, and a compound carries its elements' errors in proportion.", "The states at the Fermi level are averaged over about 0.1 eV.", "A label such as Nb1 counts that element's sites, in the structure's order.", "Our list of phases has no other structure of this formula, so none was compared.", "A non-collinear magnetic order, of which none was calculated, may be lower.", "r²SCAN can give a metal moments that are too large, or that the real one lacks, and can choose the wrong order."], "structure": {"cell": {"a": 9.321, "c": 3}, "sites": [["Nb", "1a", 0, 0, 0], ["Nb", "4j", 0.1791, 0.3258, 0], ["Mn", "1c", 0.5, 0.5, 0], ["Ru", "2f", 0, 0.5, 0.5], ["Ru", "4k", 0.0722, 0.781, 0.5], ["Ru", "4k", 0.2848, 0.5701, 0.5], ["B", "4j", 0.128, 0.618, 0]], "relaxed_in": "r²SCAN", "before_relaxation": {"source": "a guess, made by putting other elements into another crystal's structure, and relaxing or resizing it with learned potentials", "space_group": "P4/m", "cell": {"a": 9.38, "c": 3.001}, "sites": [["Nb", "1a", 0, 0, 0], ["Nb", "4j", 0.1796, 0.3258, 0], ["Mn", "1c", 0.5, 0.5, 0], ["Ru", "2f", 0, 0.5, 0.5], ["Ru", "4k", 0.0718, 0.7805, 0.5], ["Ru", "4k", 0.2839, 0.5713, 0.5], ["B", "4j", 0.1281, 0.6173, 0]]}}, "values": {"formation_energy_eV_per_atom": -0.497, "energy_above_hull_meV_per_atom": 0, "cohesive_energy_eV_per_atom": 6.65, "band_gap_eV": 0.0, "states_at_fermi_level_per_eV_per_atom": 0.36, "unenhanced_sommerfeld_coefficient_mJ_per_K2_per_mol_of_atoms": 0.85, "density_g_per_cm3": 10.02, "volume_Å3_per_atom": 13.03, "magnetic_order": "ferromagnetic", "kind_of_order_is_decided_in_this_method": true, "net_moment_μB_per_formula_unit": 3.07, "dimensions_of_bonding": 3, "is_polar": false, "nearest_neighbours_Å": {"Ru–B": 2.14, "Mn–Ru": 2.59, "Nb–Ru": 2.62, "Nb–B": 2.64}, "neighbours": {"Nb1": "8 Ru at 2.62 Å and 6 Nb (2 at 3.00 and 4 at 3.47 Å)", "Nb2": "3 B (1 at 2.64, 1 at 2.77 and 1 at 2.91 Å), 10 Ru at 2.77 to 2.95 Å, 3 Nb (2 at 3.00 and 1 at 3.47 Å) and 1 Mn at 3.40 Å", "Mn": "8 Ru at 2.59 Å and 2 Mn at 3.00 Å", "Ru1": "4 B at 2.21 Å, 6 Ru (2 at 2.70, 2 at 2.73 and 2 at 3.00 Å) and 4 Nb at 2.77 Å", "Ru2": "2 B at 2.20 Å (86° apart), 6 Nb (2 at 2.62, 2 at 2.82 and 2 at 2.95 Å) and 6 Ru at 2.70 to 3.04 Å", "Ru3": "2 B at 2.14 Å (89° apart), 2 Mn at 2.59 Å, 6 Ru at 2.73 to 3.00 Å and 4 Nb (2 at 2.80 and 2 at 2.90 Å)", "B": "6 Ru (2 at 2.14, 2 at 2.20 and 2 at 2.21 Å) and 3 Nb (1 at 2.64, 1 at 2.77 and 1 at 2.91 Å)"}, "lowest_mixture_of_other_formulas": [{"formula": "Nb3Ru5B2", "space_group": "P4/mbm", "share_of_atoms": 0.833, "formation_energy_eV_per_atom": -0.517, "structure_is_from": "the Materials Project"}, {"formula": "MnRu", "space_group": "Pm-3m", "share_of_atoms": 0.1, "formation_energy_eV_per_atom": -0.122, "structure_is_by_analogy": true}, {"formula": "RuB", "space_group": "P-6m2", "share_of_atoms": 0.067, "formation_energy_eV_per_atom": -0.356, "structure_is_by_analogy": true}], "energy_above_that_mixture_meV_per_atom": -31}, "notes_on_the_results": {"notes": ["The formation energy is relative to bcc Nb, antiferromagnetic δ-Mn (lower in r²SCAN than its usual form), hcp Ru and α-rhombohedral B.", "The relaxed crystal is itself among the listed phases, one built by analogy with a form of Nb₅NiRu₁₀B₄."]}, "run_times": {"relaxation_and_ground_state": ["The learned potential PET-OMat, first guess at the structure, which DFT may not use (20 atoms): 13 s on 4 vCPUs (AMD EPYC).", "r²SCAN single point (20 atoms, 32 k-points, spin-polarised): 26 s on 4 vCPUs (Intel Xeon).", "r²SCAN single point, 17 runs (spin-polarised): from 6 s (20 atoms, 126 k-points, light settings) to 2.4 min (80 atoms, 96 k-points) on 16 vCPUs, summing to 12 min.", "r²SCAN relaxation, 3 runs (spin-polarised, 5 steps): from 18 s (20 atoms, 144 k-points) to 2.3 min (80 atoms, 45 k-points) on 16 vCPUs, summing to 4.2 min.", "r²SCAN single point with band energies (20 atoms, 384 k-points, bands at 132 k-points, spin-polarised): 35 s on 16 vCPUs (AMD EPYC).", "Together these used 4.5 vCPU-hours."]}}